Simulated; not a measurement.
{"formula": "BaV2F12", "space_group": "C2", "property": "electric field gradients and quadrupole couplings", "method": {"name": "r²SCAN+rVV10", "program": "dft", "known_error": "In our tests on 74 crystals, 83 quadrupole couplings of various elements lay typically 10% from the measured ones, and within 25% four times in five, though small ones can be far off."}, "notes": ["The gradients are for atoms at rest. Vzz is the tensor's principal value of largest size. A coupling is the size of eQVzz/h, for the isotope's tabulated quadrupole moment Q (Stone, IAEA, INDC(NDS)-0833, 2021). A site's number counts its element's sites in the structure's order.", "The remaining notes are on the crystal's structure and ground state.", "The gap of a halide in r²SCAN+rVV10 is typically 25 to 35% too narrow, by our tests."], "caution": "Some of these results are doubtful; see the notes after them.", "structure": {"cell": {"a": 4.798, "b": 9.317, "c": 9.569, "beta": 100.89}, "sites": [["Ba", "2a", 0, 0, 0], ["V", "4c", 0.0091, 0.3045, 0.7324], ["F", "4c", 0.0845, 0.4492, 0.1508], ["F", "4c", 0.1315, 0.1642, 0.6443], ["F", "4c", 0.1946, 0.9138, 0.281], ["F", "4c", 0.2116, 0.3752, 0.4126], ["F", "4c", 0.2343, 0.2402, 0.9044], ["F", "4c", 0.2412, 0.6986, 0.787]], "relaxed_in": "r²SCAN+rVV10", "starting_structure": "a guess, made by putting other elements into another crystal's structure, and relaxing or resizing it with learned potentials"}, "values": {"sites": {"Ba": {"Vzz_1e21_V_per_m2": 3.39, "asymmetry": 0.16, "isotope": "137Ba", "quadrupole_coupling_size_MHz": 19.4, "highest_NQR_line_MHz": 9.72}, "V": {"Vzz_1e21_V_per_m2": 0.74, "asymmetry": 0.85, "Vzz_axis": "at 26° to its shortest bond (to F)", "isotope": "51V", "quadrupole_coupling_size_MHz": 0.93, "highest_NQR_line_MHz": 0.184}, "F1": {"Vzz_1e21_V_per_m2": 7.92, "asymmetry": 0.28}, "F2": {"Vzz_1e21_V_per_m2": 5.62, "asymmetry": 0.12}, "F3": {"Vzz_1e21_V_per_m2": 7.06, "asymmetry": 0.26}, "F4": {"Vzz_1e21_V_per_m2": 5.18, "asymmetry": 0.17}, "F5": {"Vzz_1e21_V_per_m2": 7.6, "asymmetry": 0.45}, "F6": {"Vzz_1e21_V_per_m2": 6.93, "asymmetry": 0.22}}}, "ground_state": {"method": "r²SCAN+rVV10", "program": "dft", "energy_above_hull_meV_per_atom": 0, "magnetic_order": "none"}, "notes_on_the_results": {"notes": ["By Löwdin's projections, V's d orbitals hold 2.91 electrons, and dxy + dx²−y² − (dxz + dyz)/2 − dz² is −0.01, with z along the axis of Vzz. These counts move charge from anions to cations, so they compare only between sites with like neighbours, and to about 0.03 electron. A positive imbalance makes Vzz more positive, but uneven p orbitals, which aren't counted, often outweigh it.", "Where the asymmetry is near 1, Vzz's sign and axis say little.", "The remaining notes are on the crystal's structure and ground state.", "The crystal's relaxation began in space group P1 with 15 atoms in the primitive cell, and ended within 0.03 Å of the higher symmetry of space group C2."]}, "run_times": {"this_property": ["r²SCAN+rVV10 single point with electric field gradients (15 atoms, 210 k-points): 23 s on 16 vCPUs (AMD EPYC).", "r²SCAN+rVV10 single point (15 atoms, 210 k-points): 23 s on 16 vCPUs (AMD EPYC).", "Together these used 12 vCPU-minutes."]}}